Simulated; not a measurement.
{"formula": "Zr2CoSi", "space_group": "Pmc2_1", "property": "electric field gradients and quadrupole couplings", "method": {"name": "r²SCAN", "program": "dft", "known_error": "In our tests on 74 crystals, none a known magnet or with a U, 83 quadrupole couplings lay typically 10% from the measured ones, but small ones can be far off, and in four salts with nearly degenerate d orbitals Fe's Mössbauer splittings were mostly 1.6 to 3 times too large."}, "notes": ["The gradients are for atoms at rest. Vzz is the tensor's principal value of largest size. A coupling is the size of eQVzz/h, for the isotope's tabulated quadrupole moment Q (Stone, IAEA, INDC(NDS)-0833, 2021). A site's number counts its element's sites in the structure's order.", "The gradients are those of the magnetic state, whose order, uneven filling of the orbitals or slight distortion can give a site a gradient or an asymmetry that the structure's symmetry forbids. Where it makes a site's atoms differ, the largest is given. An NQR line leaves out the hyperfine field of that order, which would split it.", "The remaining notes are on the crystal's structure and ground state.", "r²SCAN puts the magnetic metals Cr, Fe and Co too low in energy beside many of their compounds, so one that has been made can seem unstable, most of all where that element is among its competing phases.", "r²SCAN can give a metal moments that are too large, or that the real one lacks, and can choose the wrong order."], "caution": "Some of these results are doubtful; see the notes after them.", "structure": {"cell": {"a": 3.821, "b": 5.359, "c": 6.826}, "sites": [["Zr", "2a", 0, 0.128, 0], ["Zr", "2b", 0.5, 0.3835, 0.3505], ["Co", "2a", 0, 0.3929, 0.6258], ["Si", "2b", 0.5, 0.1237, 0.7107]], "relaxed_in": "r²SCAN", "starting_structure": "a calculated one from the Open Quantum Materials Database"}, "values": {"sites": {"Zr1": {"Vzz_1e21_V_per_m2": -4.6, "asymmetry": 0.52, "isotope": "91Zr", "quadrupole_coupling_size_MHz": 19.6, "highest_NQR_line_MHz": 5.6}, "Zr2": {"Vzz_1e21_V_per_m2": 1.72, "asymmetry": 0.06, "isotope": "91Zr", "quadrupole_coupling_size_MHz": 7.34, "highest_NQR_line_MHz": 2.2}, "Co": {"Vzz_1e21_V_per_m2": 4.09, "asymmetry": 0.45, "Vzz_axis": "at 87° to its shortest bond (to Si)", "isotope": "59Co", "quadrupole_coupling_size_MHz": 41.6, "highest_NQR_line_MHz": 8.73}, "Si": {"Vzz_1e21_V_per_m2": -0.54, "asymmetry": 0.44}}}, "ground_state": {"method": "r²SCAN", "program": "dft", "energy_above_hull_meV_per_atom": 70, "magnetic_order": "antiferromagnetic"}, "notes_on_the_results": {"notes": ["By Löwdin's projections, Co's d orbitals hold 7.79 electrons, and dxy + dx²−y² − (dxz + dyz)/2 − dz² is −0.01, with z along the axis of Vzz. These counts move charge from anions to cations, so they compare only between sites with like neighbours, and to about 0.03 electron. A positive imbalance makes Vzz more positive, but uneven p orbitals, which aren't counted, often outweigh it.", "At Zr1, Zr2 and Si, a coarser mesh of k-points may change the gradient by up to a quarter, or by 0.04 × 10²¹ V/m² where it is small."]}, "run_times": {"this_property": ["r²SCAN single point with electric field gradients, 2 runs (16 atoms, spin-polarised): 66 s (360 k-points) and 76 s (672 k-points) on 16 vCPUs (AMD EPYC).", "r²SCAN single point (16 atoms, 360 k-points, spin-polarised): 77 s on 16 vCPUs (AMD EPYC).", "Together these used 58 vCPU-minutes."]}}